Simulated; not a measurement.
{"formula": "Sc6PtAs2S3", "space_group": "C2/m", "property": "optical response and colour of a metal", "method": {"name": "r²SCAN", "program": "dft", "known_error": "In our tests on 21 metals, its reflectance near 633 nm missed the measured one by 4 percentage points in the median, but by 19 to 28 in copper, TiN and AuAl₂, and in an earlier test by 38 in VN."}, "notes": ["The spectrum is that of independent particles, without local fields or spin–orbit coupling. The free electrons' damping isn't calculated, but taken as 0.1 eV. The transitions between bands are smeared by 0.1 eV, and their lifetimes, which would smooth peaks and dips, are left out.", "A reflectance is a flat surface's at normal incidence, and the colour is that of its mirror reflection in daylight. They and ε are means over polarisations. The film is free-standing and has that mean ε, and the sunlight is AM1.5G. The sphere is far smaller than the wavelength, and a value for a range is a mean over photon energy. The dip is the lowest clear local minimum from 390 to 750 nm, and its place is only rough.", "The lowest plasmon is taken as the first energy at which ε₁ rises through zero with an ε₂ under 2, or under 5 if that zero is sharp. The strongest peak of energy loss can lie far higher. Over 8 eV ε₁ often grazes zero, so the plasmon can be many eV wide, and another zero could have counted. Its energy hasn't been tested against measurement."], "structure": {"cell": {"a": 16.596, "b": 3.752, "c": 7.62, "beta": 104.37}, "sites": [["Sc", "4i", 0.167, 0, 0.0795], ["Sc", "4i", 0.1679, 0, 0.5816], ["Sc", "4i", 0.4971, 0, 0.2484], ["Pt", "2a", 0, 0, 0], ["As", "4i", 0.3349, 0, 0.6695], ["S", "2c", 0, 0, 0.5], ["S", "4i", 0.3303, 0, 0.1689]], "relaxed_in": "r²SCAN", "starting_structure": "a calculated one from the Alexandria database"}, "values": {"unscreened_plasma_energy_of_free_electrons_eV": 2.79, "least_unscreened_plasma_energy_over_polarisations_eV": 2.0, "polarisation_of_plasmon_and_onset": "in the direction in which the crystal conducts best", "lowest_plasmon_eV": 17.57, "interband_onset_eV": null, "reflectance_percent": {"450 nm": 32, "550 nm": 32, "633 nm": 32, "650 nm": 33}, "permittivity_at_633_nm": {"ε1": 3.0, "ε2": 7.6}, "dip_in_reflectance": {"wavelength_nm": 420, "reflectance_percent": 30}, "interband_ε2": {"0.5 eV": 55, "0.75 eV": 30, "1 eV": 19, "1.25 eV": 14, "1.5 eV": 10, "2 eV": 7.5, "3 eV": 7.0, "5 eV": 8.9}, "colour_CIELAB": {"L*": 64, "a*": -2, "b*": 0, "C*": 2}, "sunlight_absorbed_by_an_opaque_piece_percent": 55, "daylight_through_a_10_nm_film_percent": 47, "width_of_hyperbolic_range_eV": 0.0, "absorption_of_a_small_sphere_in_water_um2_per_um3": {"400 to 700 nm": 17, "700 to 1350 nm": 12}, "mean_interband_ε2_from_800_to_2500_nm": 23}, "ground_state": {"method": "r²SCAN", "program": "dft", "energy_above_hull_meV_per_atom": 66, "magnetic_order": "none"}, "notes_on_the_results": {"notes": ["The free electrons' plasma energy is 2.79 eV (3.4 along b, 2.8 at 6° from c and 2.0 nearly perpendicular to the bc plane). The plasmon is given for light polarised in the direction in which the crystal conducts best. That polarisation's ε₁ first rises through zero at 1.59 eV, but with an ε₂ of 9.1 that is too damped to count as a plasmon. The lowest zero that is sharp, or has little loss, is the plasmon at 17.57 eV.", "Up to 8 eV, the mean ε₂ of the transitions between bands has a local peak of 9.3 at 4.8 eV. For light polarised in the direction in which the crystal conducts best, the ε₂ of the transitions between bands is already over 1 at 0.3 eV, the lowest energy that is looked at, so no onset is given. A clear window, in which it stays under 1 just above the plasmon, is looked for only where the plasmon lies under 5 eV.", "At 633 nm, depending on the polarisation, the reflectance runs from 30 to 34%, a contrast of 4 points.", "Between 0.5 and 5 eV, a small sphere of it in water absorbs with its most prominent peak at 1.68 eV, where its cross-section for each volume is 17 μm² per μm³ and ε is 0.55 + 6.4i for the polarisation that absorbs most. By 5 eV that cross-section has risen further, to 46. The sphere's plasmon needs ε₁ near −3.5 and a small ε₂.", "From 5.61 eV to 6.28 eV, ε₁ is negative for one polarisation and positive for another, and that is the widest of several such stretches. But to count as hyperbolic it has to be larger in size than ε₂ in both, and no such range is 0.05 eV wide. Within that stretch it comes nearest at 6.04 eV, where ε is −0.77 + 8.3i at 46° from a and 0.70 + 7.5i at 32° from c."]}, "run_times": {"this_property": ["r²SCAN single point with independent-particle optics (12 atoms, 288 k-points, 169 bands, k·p interpolation between the k-points): 69 s on 16 vCPUs (AMD EPYC)."]}}